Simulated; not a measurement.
{"material": "amorphous Si₀.₇Hf₀.₃O₂ on GaN", "family": "amorphous insulators on GaN and silicon carbide", "design": {"channel": "GaN", "host": "Si", "guest": "Hf", "share": 0.3, "nitrogen": 0}, "what": "one periodic stack of amorphous Si₀.₇Hf₀.₃O₂ and GaN(0001), with two interfaces", "formula": "Ga120Hf12H18N120O89Si28", "method": "Quenched from the melt with the learned potential PET-MAD, and partly relaxed in r²SCAN with the channel's inner planes held. The barriers use this stack's line-up, HSE06 edges for the channel, and dielectric-dependent PBE0 edges for the vibrating glass. The channel is two mirrored halves, whose backs are capped with hydrogen and face each other across a gap.", "check_against_measurements": {"summary": "Barriers for holes were compared with 18 photoemission values from three groups, mostly of simple oxides on GaN. A change of insulator within one group's values was 0.63 eV off, against 1.03 eV for predicting no change, but among the metal oxides alone it was hardly better than predicting no change. Barriers for electrons failed the same check (1.6 eV off, no better than no change), and oxynitrides, the interface's own dipole and the other properties are unchecked.", "properties": {"barrier for holes": {"bar": "missed, with an error in a change of 0.63 eV, where 0.5 was allowed and predicting no change gives 1.03", "least_change_taken_as_resolved": "0.65 eV"}}, "failed": {"barrier for electrons": "an error in a change of 1.63 eV, against a bar of 0.50 and 1.60 for predicting no change"}}, "caveats": ["The hybrid's gaps of these glasses can miss those of real films by about 2 eV either way. Silica's is 9.9 eV against a measured 8.9 (Afanas'ev and Stesmans, 2000), and MgO's barriers on GaN are 2.3 eV for holes and 0.1 for electrons, against a measured 1.2 and 2.8 (Supardan and colleagues, 2019)."], "caution": "Some of these results are doubtful; see the notes after them.", "against_photoemission": "This very pair wasn't compared. In the check's SiO₂ on GaN, the barrier for holes is within 0.1 eV of the median of 2 series of measurements (whose values span 1.2 eV). This design may miss by another amount.", "quench_ps": 13.8, "barriers_ev": {"electrons": 3.406, "holes": 1.887}, "r2scan_gap_at_one_k_point_ev": 1.707, "largest_force_left_ev_angstrom": 0.062, "structure_from_learned_potential": {"lattice_angstrom": [[9.567, 5.524, 0.0], [-9.567, 5.524, 0.0], [0.0, 0.0, 47.12]], "sites_fractional": [["Ga", 0.9968, 0.5035, 0.5955], ["Ga", 0.1745, 0.8382, 0.5951], ["Ga", 0.0087, 0.0108, 0.5978], ["Ga", 0.1677, 0.3408, 0.5907], ["Ga", 0.3303, 0.6688, 0.5949], ["Ga", 0.3291, 0.1632, 0.5952], ["Ga", 0.4963, 0.5044, 0.5949], ["Ga", 0.6709, 0.8369, 0.5976], ["Ga", 0.5068, 0.0006, 0.597], ["Ga", 0.6506, 0.3286, 0.5974], ["Ga", 0.8393, 0.6759, 0.6], ["Ga", 0.8347, 0.173, 0.5925], ["N", 0.165, 0.6692, 0.581], ["N", 0.3428, 0.0031, 0.5818], ["N", 0.1659, 0.1728, 0.5808], ["N", 0.333, 0.5059, 0.5802], ["N", 0.5026, 0.8322, 0.5825], ["N", 0.4911, 0.3357, 0.5814], ["N", 0.6704, 0.6699, 0.5842], ["N", 0.8359, 0.0022, 0.5824], ["N", 0.6656, 0.1712, 0.5822], ["N", 0.8228, 0.5, 0.5844], ["N", 0.0049, 0.8409, 0.5836], ["N", 0.0023, 0.3424, 0.58], ["Ga", 0.1664, 0.6668, 0.5402], ["Ga", 0.3351, 0.0002, 0.5405], ["Ga", 0.1661, 0.1662, 0.5398], ["Ga", 0.3339, 0.5013, 0.5394], ["Ga", 0.5008, 0.8333, 0.5409], ["Ga", 0.4988, 0.3335, 0.5404], ["Ga", 0.6682, 0.6677, 0.5416], ["Ga", 0.8338, 0.9994, 0.5408], ["Ga", 0.6655, 0.1673, 0.5406], ["Ga", 0.8309, 0.5001, 0.5419], ["Ga", 0.0003, 0.8343, 0.5415], ["Ga", 0.0002, 0.3352, 0.5392], ["N", 0.0, 0.5, 0.5268], ["N", 0.1667, 0.8333, 0.5268], ["N", 0.0, 0.0, 0.5268], ["N", 0.1667, 0.3333, 0.5268], ["N", 0.3333, 0.6667, 0.5268], ["N", 0.3333, 0.1667, 0.5268], ["N", 0.5, 0.5, 0.5268], ["N", 0.6667, 0.8333, 0.5268], ["N", 0.5, 0.0, 0.5268], ["N", 0.6667, 0.3333, 0.5268], ["N", 0.8333, 0.6667, 0.5268], ["N", 0.8333, 0.1667, 0.5268], ["Ga", 0.0, 0.5, 0.4852], ["Ga", 0.1667, 0.8333, 0.4852], ["Ga", 0.0, 0.0, 0.4852], ["Ga", 0.1667, 0.3333, 0.4852], ["Ga", 0.3333, 0.6667, 0.4852], ["Ga", 0.3333, 0.1667, 0.4852], ["Ga", 0.5, 0.5, 0.4852], ["Ga", 0.6667, 0.8333, 0.4852], ["Ga", 0.5, 0.0, 0.4852], ["Ga", 0.6667, 0.3333, 0.4852], ["Ga", 0.8333, 0.6667, 0.4852], ["Ga", 0.8333, 0.1667, 0.4852], ["N", 0.1667, 0.6667, 0.4716], ["N", 0.3333, 1.0, 0.4716], ["N", 0.1667, 0.1667, 0.4716], ["N", 0.3333, 0.5, 0.4716], ["N", 0.5, 0.8333, 0.4716], ["N", 0.5, 0.3333, 0.4716], ["N", 0.6667, 0.6667, 0.4716], ["N", 0.8333, 1.0, 0.4716], ["N", 0.6667, 0.1667, 0.4716], ["N", 0.8333, 0.5, 0.4716], ["N", 0.0, 0.8333, 0.4716], ["N", 1.0, 0.3333, 0.4716], ["Ga", 0.1667, 0.6667, 0.4301], ["Ga", 0.3333, 1.0, 0.4301], ["Ga", 0.1667, 0.1667, 0.4301], ["Ga", 0.3333, 0.5, 0.4301], ["Ga", 0.5, 0.8333, 0.4301], ["Ga", 0.5, 0.3333, 0.4301], ["Ga", 0.6667, 0.6667, 0.4301], ["Ga", 0.8333, 1.0, 0.4301], ["Ga", 0.6667, 0.1667, 0.4301], ["Ga", 0.8333, 0.5, 0.4301], ["Ga", 0.0, 0.8333, 0.4301], ["Ga", 1.0, 0.3333, 0.4301], ["N", 0.0, 0.5, 0.4165], ["N", 0.1667, 0.8333, 0.4165], ["N", 0.0, 0.0, 0.4165], ["N", 0.1667, 0.3333, 0.4165], ["N", 0.3333, 0.6667, 0.4165], ["N", 0.3333, 0.1667, 0.4165], ["N", 0.5, 0.5, 0.4165], ["N", 0.6667, 0.8333, 0.4165], ["N", 0.5, 0.0, 0.4165], ["N", 0.6667, 0.3333, 0.4165], ["N", 0.8333, 0.6667, 0.4165], ["N", 0.8333, 0.1667, 0.4165], ["Ga", 0.0, 0.5, 0.375], ["Ga", 0.1667, 0.8333, 0.375], ["Ga", 0.0, 0.0, 0.375], ["Ga", 0.1667, 0.3333, 0.375], ["Ga", 0.3333, 0.6667, 0.375], ["Ga", 0.3333, 0.1667, 0.375], ["Ga", 0.5, 0.5, 0.375], ["Ga", 0.6667, 0.8333, 0.375], ["Ga", 0.5, 0.0, 0.375], ["Ga", 0.6667, 0.3333, 0.375], ["Ga", 0.8333, 0.6667, 0.375], ["Ga", 0.8333, 0.1667, 0.375], ["N", 0.1667, 0.6667, 0.3614], ["N", 0.3333, 1.0, 0.3614], ["N", 0.1667, 0.1667, 0.3614], ["N", 0.3333, 0.5, 0.3614], ["N", 0.5, 0.8333, 0.3614], ["N", 0.5, 0.3333, 0.3614], ["N", 0.6667, 0.6667, 0.3614], ["N", 0.8333, 1.0, 0.3614], ["N", 0.6667, 0.1667, 0.3614], ["N", 0.8333, 0.5, 0.3614], ["N", 0.0, 0.8333, 0.3614], ["N", 1.0, 0.3333, 0.3614], ["H", 0.3333, 1.0, 0.3397], ["H", 0.1667, 0.1667, 0.3397], ["H", 0.3333, 0.5, 0.3397], ["H", 0.5, 0.8333, 0.3397], ["H", 0.6667, 0.6667, 0.3397], ["H", 0.6667, 0.1667, 0.3397], ["H", 0.8333, 0.5, 0.3397], ["H", 0.0, 0.8333, 0.3397], ["H", 1.0, 0.3333, 0.3397], ["Ga", 0.997, 0.4977, 0.9986], ["Ga", 0.1579, 0.8298, 0.9991], ["Ga", 0.998, 0.0055, 0.003], ["Ga", 0.1664, 0.3355, 0.0032], ["Ga", 0.33, 0.6616, 0.9993], ["Ga", 0.331, 0.1645, 0.0015], ["Ga", 0.5008, 0.5025, 0.0014], ["Ga", 0.6731, 0.8361, 0.9995], ["Ga", 0.4943, 0.0049, 0.9988], ["Ga", 0.6726, 0.3337, 0.9998], ["Ga", 0.83, 0.6644, 0.0011], ["Ga", 0.8308, 0.1664, 0.0032], ["N", 0.1648, 0.6656, 0.0122], ["N", 0.3237, 0.9948, 0.0139], ["N", 0.1676, 0.1688, 0.0147], ["N", 0.3328, 0.5006, 0.0152], ["N", 0.4991, 0.8344, 0.0099], ["N", 0.5013, 0.3321, 0.012], ["N", 0.6658, 0.6678, 0.0143], ["N", 0.8327, 0.002, 0.0157], ["N", 0.6607, 0.1627, 0.0147], ["N", 0.8359, 0.501, 0.0146], ["N", 0.9968, 0.837, 0.0136], ["N", 0.0016, 0.3365, 0.0147], ["Ga", 0.166, 0.666, 0.0544], ["Ga", 0.3319, 0.9985, 0.0551], ["Ga", 0.167, 0.1669, 0.0561], ["Ga", 0.3337, 0.5007, 0.0559], ["Ga", 0.5002, 0.8339, 0.0538], ["Ga", 0.5011, 0.3334, 0.0547], ["Ga", 0.6671, 0.6673, 0.0553], ["Ga", 0.8329, 1.0, 0.0562], ["Ga", 0.6653, 0.1661, 0.0554], ["Ga", 0.8342, 0.4999, 0.0553], ["Ga", 0.9999, 0.8334, 0.0552], ["Ga", 0.0003, 0.3347, 0.0557], ["N", 0.0, 0.5, 0.0687], ["N", 0.1667, 0.8333, 0.0687], ["N", 0.0, 0.0, 0.0687], ["N", 0.1667, 0.3333, 0.0687], ["N", 0.3333, 0.6667, 0.0687], ["N", 0.3333, 0.1667, 0.0687], ["N", 0.5, 0.5, 0.0687], ["N", 0.6667, 0.8333, 0.0687], ["N", 0.5, 0.0, 0.0687], ["N", 0.6667, 0.3333, 0.0687], ["N", 0.8333, 0.6667, 0.0687], ["N", 0.8333, 0.1667, 0.0687], ["Ga", 0.0, 0.5, 0.1102], ["Ga", 0.1667, 0.8333, 0.1102], ["Ga", 0.0, 0.0, 0.1102], ["Ga", 0.1667, 0.3333, 0.1102], ["Ga", 0.3333, 0.6667, 0.1102], ["Ga", 0.3333, 0.1667, 0.1102], ["Ga", 0.5, 0.5, 0.1102], ["Ga", 0.6667, 0.8333, 0.1102], ["Ga", 0.5, 0.0, 0.1102], ["Ga", 0.6667, 0.3333, 0.1102], ["Ga", 0.8333, 0.6667, 0.1102], ["Ga", 0.8333, 0.1667, 0.1102], ["N", 0.1667, 0.6667, 0.1238], ["N", 0.3333, 1.0, 0.1238], ["N", 0.1667, 0.1667, 0.1238], ["N", 0.3333, 0.5, 0.1238], ["N", 0.5, 0.8333, 0.1238], ["N", 0.5, 0.3333, 0.1238], ["N", 0.6667, 0.6667, 0.1238], ["N", 0.8333, 1.0, 0.1238], ["N", 0.6667, 0.1667, 0.1238], ["N", 0.8333, 0.5, 0.1238], ["N", 0.0, 0.8333, 0.1238], ["N", 1.0, 0.3333, 0.1238], ["Ga", 0.1667, 0.6667, 0.1654], ["Ga", 0.3333, 1.0, 0.1654], ["Ga", 0.1667, 0.1667, 0.1654], ["Ga", 0.3333, 0.5, 0.1654], ["Ga", 0.5, 0.8333, 0.1654], ["Ga", 0.5, 0.3333, 0.1654], ["Ga", 0.6667, 0.6667, 0.1654], ["Ga", 0.8333, 1.0, 0.1654], ["Ga", 0.6667, 0.1667, 0.1654], ["Ga", 0.8333, 0.5, 0.1654], ["Ga", 0.0, 0.8333, 0.1654], ["Ga", 1.0, 0.3333, 0.1654], ["N", 0.0, 0.5, 0.1789], ["N", 0.1667, 0.8333, 0.1789], ["N", 0.0, 0.0, 0.1789], ["N", 0.1667, 0.3333, 0.1789], ["N", 0.3333, 0.6667, 0.1789], ["N", 0.3333, 0.1667, 0.1789], ["N", 0.5, 0.5, 0.1789], ["N", 0.6667, 0.8333, 0.1789], ["N", 0.5, 0.0, 0.1789], ["N", 0.6667, 0.3333, 0.1789], ["N", 0.8333, 0.6667, 0.1789], ["N", 0.8333, 0.1667, 0.1789], ["Ga", 0.0, 0.5, 0.2205], ["Ga", 0.1667, 0.8333, 0.2205], ["Ga", 0.0, 0.0, 0.2205], ["Ga", 0.1667, 0.3333, 0.2205], ["Ga", 0.3333, 0.6667, 0.2205], ["Ga", 0.3333, 0.1667, 0.2205], ["Ga", 0.5, 0.5, 0.2205], ["Ga", 0.6667, 0.8333, 0.2205], ["Ga", 0.5, 0.0, 0.2205], ["Ga", 0.6667, 0.3333, 0.2205], ["Ga", 0.8333, 0.6667, 0.2205], ["Ga", 0.8333, 0.1667, 0.2205], ["N", 0.1667, 0.6667, 0.2341], ["N", 0.3333, 1.0, 0.2341], ["N", 0.1667, 0.1667, 0.2341], ["N", 0.3333, 0.5, 0.2341], ["N", 0.5, 0.8333, 0.2341], ["N", 0.5, 0.3333, 0.2341], ["N", 0.6667, 0.6667, 0.2341], ["N", 0.8333, 1.0, 0.2341], ["N", 0.6667, 0.1667, 0.2341], ["N", 0.8333, 0.5, 0.2341], ["N", 0.0, 0.8333, 0.2341], ["N", 1.0, 0.3333, 0.2341], ["H", 0.3333, 1.0, 0.2557], ["H", 0.1667, 0.1667, 0.2557], ["H", 0.3333, 0.5, 0.2557], ["H", 0.5, 0.8333, 0.2557], ["H", 0.6667, 0.6667, 0.2557], ["H", 0.6667, 0.1667, 0.2557], ["H", 0.8333, 0.5, 0.2557], ["H", 0.0, 0.8333, 0.2557], ["H", 1.0, 0.3333, 0.2557], ["O", 0.2164, 0.0701, 0.6269], ["O", 0.7518, 0.7535, 0.8679], ["O", 0.3464, 0.2912, 0.6628], ["Si", 0.8182, 0.1804, 0.6879], ["O", 0.8576, 0.3555, 0.841], ["O", 0.7183, 0.02, 0.6776], ["O", 0.4387, 0.552, 0.7242], ["O", 0.9262, 0.3782, 0.7608], ["Si", 0.1664, 0.1812, 0.946], ["O", 0.3439, 0.0128, 0.7742], ["O", 0.4029, 0.2576, 0.8819], ["O", 0.6504, 0.7962, 0.8118], ["Hf", 0.9267, 0.8705, 0.8445], ["O", 0.0171, 0.065, 0.9619], ["Si", 0.7587, 0.7857, 0.7889], ["O", 0.8239, 0.9397, 0.7742], ["O", 0.2645, 0.2653, 0.8416], ["O", 0.4827, 0.5234, 0.9638], ["O", 0.1912, 0.6751, 0.6812], ["O", 0.3402, 0.784, 0.9172], ["O", 0.0965, 0.9114, 0.8648], ["O", 0.5399, 0.5285, 0.8457], ["O", 0.0051, 0.0284, 0.6975], ["O", 0.1043, 0.3375, 0.7904], ["O", 0.1196, 0.5806, 0.8392], ["Si", 0.7343, 0.3827, 0.8479], ["O", 0.7685, 0.286, 0.6769], ["Si", 0.4021, 0.112, 0.9397], ["O", 0.8536, 0.1873, 0.9656], ["O", 0.9948, 0.5311, 0.633], ["O", 0.5227, 0.2654, 0.9289], ["Si", 0.2129, 0.6647, 0.8113], ["O", 0.1158, 0.7923, 0.9606], ["O", 0.7451, 0.8668, 0.9637], ["O", 0.3097, 0.5314, 0.8633], ["O", 0.9791, 0.0527, 0.6381], ["O", 0.5443, 0.2633, 0.6312], ["Si", 0.1136, 0.133, 0.7202], ["Si", 0.7842, 0.2776, 0.7439], ["O", 0.1356, 0.0519, 0.7893], ["Hf", 0.1529, 0.6428, 0.9295], ["O", 0.3358, 0.4645, 0.9157], ["O", 0.1148, 0.5336, 0.8957], ["Hf", 0.0218, 0.6664, 0.6608], ["O", 0.3599, 0.6691, 0.8141], ["O", 0.3906, 0.9328, 0.8705], ["O", 0.6889, 0.8495, 0.638], ["Si", 0.8466, 0.3143, 0.95], ["O", 0.5386, 0.9811, 0.6346], ["Hf", 0.2922, 0.0352, 0.8715], ["O", 0.4587, 0.0496, 0.9633], ["O", 0.5211, 0.7974, 0.8764], ["Si", 0.9996, 0.208, 0.6451], ["O", 0.5775, 0.3486, 0.6848], ["Hf", 0.0042, 0.1239, 0.786], ["O", 0.3027, 0.0225, 0.9146], ["O", 0.8371, 0.0312, 0.9178], ["Si", 0.3156, 0.6685, 0.6657], ["Si", 0.5562, 0.334, 0.8977], ["O", 0.8173, 0.1836, 0.7219], ["O", 0.1404, 0.5904, 0.7821], ["Si", 0.7501, 0.1022, 0.9046], ["O", 0.737, 0.3743, 0.7272], ["Si", 0.6781, 0.5858, 0.867], ["O", 0.2349, 0.8207, 0.8143], ["Si", 0.4584, 0.878, 0.8941], ["O", 0.5847, 0.0087, 0.912], ["Hf", 0.6181, 0.7249, 0.7294], ["O", 0.9803, 0.2366, 0.6779], ["O", 0.2955, 0.5048, 0.6784], ["Si", 0.7381, 0.3983, 0.6932], ["Si", 0.0896, 0.4392, 0.7671], ["O", 0.3031, 0.6366, 0.6329], ["Hf", 0.8961, 0.1997, 0.8414], ["O", 0.2074, 0.3322, 0.9624], ["O", 0.0877, 0.8849, 0.6715], ["O", 0.5792, 0.8598, 0.7472], ["O", 0.6634, 0.1648, 0.7639], ["O", 0.7929, 0.5482, 0.8552], ["Si", 0.9635, 0.7432, 0.9422], ["O", 0.8778, 0.2176, 0.6295], ["O", 0.7477, 0.779, 0.6968], ["Si", 0.2805, 0.4517, 0.7152], ["O", 0.2873, 0.5981, 0.9607], ["Si", 0.8683, 0.9508, 0.9418], ["O", 0.9936, 0.6656, 0.9172], ["O", 0.9659, 0.0569, 0.8347], ["O", 0.1572, 0.1887, 0.9128], ["O", 0.8373, 0.6522, 0.9633], ["O", 0.8737, 0.7728, 0.808], ["Si", 0.6007, 0.9111, 0.6551], ["Hf", 0.4235, 0.2945, 0.8182], ["Si", 0.3677, 0.9712, 0.8057], ["O", 0.8587, 0.5549, 0.6861], ["O", 0.4551, 0.5104, 0.6327], ["O", 0.6173, 0.339, 0.8239], ["O", 0.3666, 0.0889, 0.8282], ["Hf", 0.8914, 0.8816, 0.6681], ["O", 0.0332, 0.1588, 0.7459], ["Hf", 0.2612, 0.3366, 0.88], ["O", 0.7654, 0.0971, 0.871], ["Si", 0.2278, 0.9739, 0.6515], ["O", 0.1636, 0.3301, 0.6347], ["O", 0.6847, 0.6726, 0.7642], ["Si", 0.1492, 0.503, 0.8644], ["Si", 0.4672, 0.2456, 0.6613], ["O", 0.8274, 0.1339, 0.8026], ["O", 0.4741, 0.7873, 0.6748], ["O", 0.6542, 0.2997, 0.8778], ["O", 0.1774, 0.4692, 0.7371], ["Si", 0.3223, 0.4127, 0.6513], ["O", 0.2155, 0.0808, 0.7348], ["O", 0.618, 0.5023, 0.8973], ["Si", 0.3419, 0.4923, 0.9484], ["O", 0.7288, 0.3394, 0.9638], ["O", 0.3762, 0.2626, 0.7783], ["Hf", 0.6538, 0.9958, 0.7792], ["O", 0.0739, 0.329, 0.8651], ["O", 0.3717, 0.0767, 0.6689], ["Hf", 0.5003, 0.6929, 0.8415], ["O", 0.2266, 0.2912, 0.7097], ["O", 0.5096, 0.9659, 0.8077], ["O", 0.8197, 0.2621, 0.9172], ["O", 0.2899, 0.1501, 0.9599], ["O", 0.9387, 0.865, 0.929], ["O", 0.21, 0.8356, 0.6342], ["O", 0.8819, 0.7297, 0.6386], ["Si", 0.2664, 0.1019, 0.7674], ["O", 0.997, 0.465, 0.958]]}, "structure_after_r2scan": {"lattice_angstrom": [[9.567, 5.524, 0.0], [-9.567, 5.524, 0.0], [0.0, 0.0, 47.12]], "sites_fractional": [["Ga", 0.9949, 0.4991, 0.5951], ["Ga", 0.1719, 0.8339, 0.5949], ["Ga", 0.0111, 0.007, 0.598], ["Ga", 0.1665, 0.337, 0.5908], ["Ga", 0.3279, 0.6646, 0.5949], ["Ga", 0.3328, 0.1599, 0.5965], ["Ga", 0.4943, 0.5007, 0.5946], ["Ga", 0.6698, 0.8329, 0.5967], ["Ga", 0.5054, 0.996, 0.597], ["Ga", 0.6469, 0.3233, 0.5963], ["Ga", 0.8363, 0.6706, 0.5994], ["Ga", 0.8338, 0.1687, 0.5922], ["N", 0.1633, 0.6653, 0.5809], ["N", 0.3417, 0.999, 0.5819], ["N", 0.1682, 0.1706, 0.5812], ["N", 0.3312, 0.5026, 0.5801], ["N", 0.5008, 0.8282, 0.5823], ["N", 0.4906, 0.3339, 0.5808], ["N", 0.6682, 0.6658, 0.5837], ["N", 0.8361, 0.9989, 0.5823], ["N", 0.6642, 0.1669, 0.5821], ["N", 0.8209, 0.4957, 0.5841], ["N", 0.0025, 0.8361, 0.5833], ["N", 0.0013, 0.3385, 0.5798], ["Ga", 0.1664, 0.6665, 0.5402], ["Ga", 0.3351, 0.0, 0.5408], ["Ga", 0.1666, 0.166, 0.5402], ["Ga", 0.3336, 0.501, 0.5395], ["Ga", 0.5003, 0.8328, 0.5409], ["Ga", 0.4984, 0.3333, 0.5402], ["Ga", 0.6677, 0.6669, 0.5415], ["Ga", 0.834, 0.9989, 0.5409], ["Ga", 0.6653, 0.1667, 0.5406], ["Ga", 0.8306, 0.4997, 0.5417], ["Ga", 1.0, 0.8338, 0.5414], ["Ga", 0.0004, 0.3349, 0.5392], ["N", 0.0, 0.5, 0.5268], ["N", 0.1667, 0.8333, 0.5268], ["N", 0.0, 0.0, 0.5268], ["N", 0.1667, 0.3333, 0.5268], ["N", 0.3333, 0.6667, 0.5268], ["N", 0.3333, 0.1667, 0.5268], ["N", 0.5, 0.5, 0.5268], ["N", 0.6667, 0.8333, 0.5268], ["N", 0.5, 0.0, 0.5268], ["N", 0.6667, 0.3333, 0.5268], ["N", 0.8333, 0.6667, 0.5268], ["N", 0.8333, 0.1667, 0.5268], ["Ga", 0.0, 0.5, 0.4852], ["Ga", 0.1667, 0.8333, 0.4852], ["Ga", 0.0, 0.0, 0.4852], ["Ga", 0.1667, 0.3333, 0.4852], ["Ga", 0.3333, 0.6667, 0.4852], ["Ga", 0.3333, 0.1667, 0.4852], ["Ga", 0.5, 0.5, 0.4852], ["Ga", 0.6667, 0.8333, 0.4852], ["Ga", 0.5, 0.0, 0.4852], ["Ga", 0.6667, 0.3333, 0.4852], ["Ga", 0.8333, 0.6667, 0.4852], ["Ga", 0.8333, 0.1667, 0.4852], ["N", 0.1667, 0.6667, 0.4716], ["N", 0.3333, 1.0, 0.4716], ["N", 0.1667, 0.1667, 0.4716], ["N", 0.3333, 0.5, 0.4716], ["N", 0.5, 0.8333, 0.4716], ["N", 0.5, 0.3333, 0.4716], ["N", 0.6667, 0.6667, 0.4716], ["N", 0.8333, 1.0, 0.4716], ["N", 0.6667, 0.1667, 0.4716], ["N", 0.8333, 0.5, 0.4716], ["N", 0.0, 0.8333, 0.4716], ["N", 1.0, 0.3333, 0.4716], ["Ga", 0.1667, 0.6667, 0.4301], ["Ga", 0.3333, 1.0, 0.4301], ["Ga", 0.1667, 0.1667, 0.4301], ["Ga", 0.3333, 0.5, 0.4301], ["Ga", 0.5, 0.8333, 0.4301], ["Ga", 0.5, 0.3333, 0.4301], ["Ga", 0.6667, 0.6667, 0.4301], ["Ga", 0.8333, 1.0, 0.4301], ["Ga", 0.6667, 0.1667, 0.4301], ["Ga", 0.8333, 0.5, 0.4301], ["Ga", 0.0, 0.8333, 0.4301], ["Ga", 1.0, 0.3333, 0.4301], ["N", 0.0, 0.5, 0.4165], ["N", 0.1667, 0.8333, 0.4165], ["N", 0.0, 0.0, 0.4165], ["N", 0.1667, 0.3333, 0.4165], ["N", 0.3333, 0.6667, 0.4165], ["N", 0.3333, 0.1667, 0.4165], ["N", 0.5, 0.5, 0.4165], ["N", 0.6667, 0.8333, 0.4165], ["N", 0.5, 0.0, 0.4165], ["N", 0.6667, 0.3333, 0.4165], ["N", 0.8333, 0.6667, 0.4165], ["N", 0.8333, 0.1667, 0.4165], ["Ga", 0.0, 0.5, 0.375], ["Ga", 0.1667, 0.8333, 0.375], ["Ga", 0.0, 0.0, 0.375], ["Ga", 0.1667, 0.3333, 0.375], ["Ga", 0.3333, 0.6667, 0.375], ["Ga", 0.3333, 0.1667, 0.375], ["Ga", 0.5, 0.5, 0.375], ["Ga", 0.6667, 0.8333, 0.375], ["Ga", 0.5, 0.0, 0.375], ["Ga", 0.6667, 0.3333, 0.375], ["Ga", 0.8333, 0.6667, 0.375], ["Ga", 0.8333, 0.1667, 0.375], ["N", 0.1667, 0.6667, 0.3614], ["N", 0.3333, 1.0, 0.3614], ["N", 0.1667, 0.1667, 0.3614], ["N", 0.3333, 0.5, 0.3614], ["N", 0.5, 0.8333, 0.3614], ["N", 0.5, 0.3333, 0.3614], ["N", 0.6667, 0.6667, 0.3614], ["N", 0.8333, 1.0, 0.3614], ["N", 0.6667, 0.1667, 0.3614], ["N", 0.8333, 0.5, 0.3614], ["N", 0.0, 0.8333, 0.3614], ["N", 1.0, 0.3333, 0.3614], ["H", 0.3333, 1.0, 0.3397], ["H", 0.1667, 0.1667, 0.3397], ["H", 0.3333, 0.5, 0.3397], ["H", 0.5, 0.8333, 0.3397], ["H", 0.6667, 0.6667, 0.3397], ["H", 0.6667, 0.1667, 0.3397], ["H", 0.8333, 0.5, 0.3397], ["H", 0.0, 0.8333, 0.3397], ["H", 1.0, 0.3333, 0.3397], ["Ga", 0.9995, 0.497, 0.9981], ["Ga", 0.1613, 0.8295, 0.9988], ["Ga", 0.0009, 0.0053, 0.0025], ["Ga", 0.1691, 0.335, 0.0025], ["Ga", 0.3327, 0.6607, 0.9988], ["Ga", 0.3339, 0.1642, 0.0012], ["Ga", 0.5039, 0.502, 0.0009], ["Ga", 0.6766, 0.8362, 0.9988], ["Ga", 0.4973, 0.0044, 0.9987], ["Ga", 0.6758, 0.3333, 0.9994], ["Ga", 0.8332, 0.6642, 0.0002], ["Ga", 0.8335, 0.166, 0.0029], ["N", 0.1675, 0.6649, 0.0119], ["N", 0.3266, 0.995, 0.0137], ["N", 0.1705, 0.1689, 0.0144], ["N", 0.3354, 0.4999, 0.0148], ["N", 0.5021, 0.8338, 0.0097], ["N", 0.5041, 0.3316, 0.0119], ["N", 0.669, 0.6677, 0.0139], ["N", 0.8357, 0.0018, 0.0154], ["N", 0.6637, 0.1626, 0.0146], ["N", 0.8386, 0.501, 0.0143], ["N", 0.9998, 0.8368, 0.0132], ["N", 0.0045, 0.3365, 0.0145], ["Ga", 0.1662, 0.6658, 0.0542], ["Ga", 0.3321, 0.9986, 0.0551], ["Ga", 0.1673, 0.167, 0.0559], ["Ga", 0.3338, 0.5006, 0.0557], ["Ga", 0.5006, 0.8337, 0.0537], ["Ga", 0.5014, 0.3334, 0.0546], ["Ga", 0.6676, 0.6673, 0.055], ["Ga", 0.8332, 1.0, 0.056], ["Ga", 0.6656, 0.1661, 0.0554], ["Ga", 0.8345, 0.5001, 0.0551], ["Ga", 0.0, 0.8333, 0.0549], ["Ga", 0.0007, 0.3348, 0.0555], ["N", 0.0, 0.5, 0.0687], ["N", 0.1667, 0.8333, 0.0687], ["N", 0.0, 0.0, 0.0687], ["N", 0.1667, 0.3333, 0.0687], ["N", 0.3333, 0.6667, 0.0687], ["N", 0.3333, 0.1667, 0.0687], ["N", 0.5, 0.5, 0.0687], ["N", 0.6667, 0.8333, 0.0687], ["N", 0.5, 0.0, 0.0687], ["N", 0.6667, 0.3333, 0.0687], ["N", 0.8333, 0.6667, 0.0687], ["N", 0.8333, 0.1667, 0.0687], ["Ga", 0.0, 0.5, 0.1102], ["Ga", 0.1667, 0.8333, 0.1102], ["Ga", 0.0, 0.0, 0.1102], ["Ga", 0.1667, 0.3333, 0.1102], ["Ga", 0.3333, 0.6667, 0.1102], ["Ga", 0.3333, 0.1667, 0.1102], ["Ga", 0.5, 0.5, 0.1102], ["Ga", 0.6667, 0.8333, 0.1102], ["Ga", 0.5, 0.0, 0.1102], ["Ga", 0.6667, 0.3333, 0.1102], ["Ga", 0.8333, 0.6667, 0.1102], ["Ga", 0.8333, 0.1667, 0.1102], ["N", 0.1667, 0.6667, 0.1238], ["N", 0.3333, 1.0, 0.1238], ["N", 0.1667, 0.1667, 0.1238], ["N", 0.3333, 0.5, 0.1238], ["N", 0.5, 0.8333, 0.1238], ["N", 0.5, 0.3333, 0.1238], ["N", 0.6667, 0.6667, 0.1238], ["N", 0.8333, 1.0, 0.1238], ["N", 0.6667, 0.1667, 0.1238], ["N", 0.8333, 0.5, 0.1238], ["N", 0.0, 0.8333, 0.1238], ["N", 1.0, 0.3333, 0.1238], ["Ga", 0.1667, 0.6667, 0.1654], ["Ga", 0.3333, 1.0, 0.1654], ["Ga", 0.1667, 0.1667, 0.1654], ["Ga", 0.3333, 0.5, 0.1654], ["Ga", 0.5, 0.8333, 0.1654], ["Ga", 0.5, 0.3333, 0.1654], ["Ga", 0.6667, 0.6667, 0.1654], ["Ga", 0.8333, 1.0, 0.1654], ["Ga", 0.6667, 0.1667, 0.1654], ["Ga", 0.8333, 0.5, 0.1654], ["Ga", 0.0, 0.8333, 0.1654], ["Ga", 1.0, 0.3333, 0.1654], ["N", 0.0, 0.5, 0.1789], ["N", 0.1667, 0.8333, 0.1789], ["N", 0.0, 0.0, 0.1789], ["N", 0.1667, 0.3333, 0.1789], ["N", 0.3333, 0.6667, 0.1789], ["N", 0.3333, 0.1667, 0.1789], ["N", 0.5, 0.5, 0.1789], ["N", 0.6667, 0.8333, 0.1789], ["N", 0.5, 0.0, 0.1789], ["N", 0.6667, 0.3333, 0.1789], ["N", 0.8333, 0.6667, 0.1789], ["N", 0.8333, 0.1667, 0.1789], ["Ga", 0.0, 0.5, 0.2205], ["Ga", 0.1667, 0.8333, 0.2205], ["Ga", 0.0, 0.0, 0.2205], ["Ga", 0.1667, 0.3333, 0.2205], ["Ga", 0.3333, 0.6667, 0.2205], ["Ga", 0.3333, 0.1667, 0.2205], ["Ga", 0.5, 0.5, 0.2205], ["Ga", 0.6667, 0.8333, 0.2205], ["Ga", 0.5, 0.0, 0.2205], ["Ga", 0.6667, 0.3333, 0.2205], ["Ga", 0.8333, 0.6667, 0.2205], ["Ga", 0.8333, 0.1667, 0.2205], ["N", 0.1667, 0.6667, 0.2341], ["N", 0.3333, 1.0, 0.2341], ["N", 0.1667, 0.1667, 0.2341], ["N", 0.3333, 0.5, 0.2341], ["N", 0.5, 0.8333, 0.2341], ["N", 0.5, 0.3333, 0.2341], ["N", 0.6667, 0.6667, 0.2341], ["N", 0.8333, 1.0, 0.2341], ["N", 0.6667, 0.1667, 0.2341], ["N", 0.8333, 0.5, 0.2341], ["N", 0.0, 0.8333, 0.2341], ["N", 1.0, 0.3333, 0.2341], ["H", 0.3333, 1.0, 0.2557], ["H", 0.1667, 0.1667, 0.2557], ["H", 0.3333, 0.5, 0.2557], ["H", 0.5, 0.8333, 0.2557], ["H", 0.6667, 0.6667, 0.2557], ["H", 0.6667, 0.1667, 0.2557], ["H", 0.8333, 0.5, 0.2557], ["H", 0.0, 0.8333, 0.2557], ["H", 1.0, 0.3333, 0.2557], ["O", 0.2025, 0.0506, 0.6259], ["O", 0.7801, 0.7578, 0.8708], ["O", 0.3338, 0.2749, 0.6623], ["Si", 0.8122, 0.1608, 0.6879], ["O", 0.851, 0.3423, 0.8381], ["O", 0.7223, 0.0003, 0.6763], ["O", 0.4336, 0.5337, 0.724], ["O", 0.9165, 0.3597, 0.7591], ["Si", 0.173, 0.1802, 0.9452], ["O", 0.3349, 0.9872, 0.7728], ["O", 0.4082, 0.2538, 0.8815], ["O", 0.6444, 0.7829, 0.8103], ["Hf", 0.9417, 0.8679, 0.8449], ["O", 0.0239, 0.0638, 0.9614], ["Si", 0.7583, 0.769, 0.7895], ["O", 0.8242, 0.9206, 0.7736], ["O", 0.2814, 0.2757, 0.8395], ["O", 0.4874, 0.5183, 0.9632], ["O", 0.1821, 0.6597, 0.6806], ["O", 0.3437, 0.7734, 0.9147], ["O", 0.1145, 0.9093, 0.8638], ["O", 0.5525, 0.5419, 0.8486], ["O", 0.9973, 0.0167, 0.6966], ["O", 0.0925, 0.3189, 0.7902], ["O", 0.1122, 0.5655, 0.8394], ["Si", 0.7335, 0.3772, 0.8465], ["O", 0.7515, 0.2566, 0.6763], ["Si", 0.4077, 0.108, 0.9396], ["O", 0.8568, 0.184, 0.9652], ["O", 0.9878, 0.52, 0.6326], ["O", 0.5289, 0.2583, 0.928], ["Si", 0.203, 0.6448, 0.811], ["O", 0.1242, 0.7932, 0.9601], ["O", 0.7514, 0.865, 0.9632], ["O", 0.3096, 0.5296, 0.8636], ["O", 0.9718, 0.0424, 0.6379], ["O", 0.5154, 0.2378, 0.6286], ["Si", 0.1063, 0.116, 0.7198], ["Si", 0.7718, 0.2524, 0.7438], ["O", 0.1383, 0.0406, 0.7888], ["Hf", 0.1583, 0.6374, 0.9287], ["O", 0.3431, 0.4637, 0.915], ["O", 0.1088, 0.518, 0.8962], ["Hf", 0.0099, 0.6492, 0.6611], ["O", 0.3491, 0.6467, 0.8128], ["O", 0.4076, 0.9332, 0.8696], ["O", 0.6803, 0.8324, 0.637], ["Si", 0.8501, 0.3114, 0.9498], ["O", 0.5399, 0.9736, 0.6344], ["Hf", 0.3071, 0.0323, 0.8718], ["O", 0.4643, 0.0446, 0.9629], ["O", 0.534, 0.7948, 0.8753], ["Si", 0.9946, 0.1982, 0.6451], ["O", 0.5693, 0.3309, 0.6823], ["Hf", 0.0004, 0.1056, 0.7859], ["O", 0.3099, 0.0154, 0.9146], ["O", 0.8478, 0.0311, 0.9173], ["Si", 0.3084, 0.6552, 0.6657], ["Si", 0.5629, 0.3303, 0.897], ["O", 0.8075, 0.1605, 0.7217], ["O", 0.1257, 0.5707, 0.782], ["Si", 0.7571, 0.0989, 0.9046], ["O", 0.7173, 0.3422, 0.7264], ["Si", 0.6917, 0.5902, 0.8685], ["O", 0.225, 0.8011, 0.8134], ["Si", 0.4693, 0.8726, 0.8934], ["O", 0.5926, 0.0006, 0.9123], ["Hf", 0.616, 0.7023, 0.7305], ["O", 0.9757, 0.2276, 0.6778], ["O", 0.2899, 0.4918, 0.6786], ["Si", 0.7252, 0.3716, 0.6926], ["Si", 0.0783, 0.4209, 0.767], ["O", 0.2987, 0.6236, 0.6327], ["Hf", 0.8974, 0.1924, 0.8404], ["O", 0.2119, 0.3308, 0.9616], ["O", 0.0739, 0.8675, 0.6713], ["O", 0.5782, 0.8392, 0.747], ["O", 0.6551, 0.1381, 0.7641], ["O", 0.7954, 0.5417, 0.8545], ["Si", 0.9731, 0.743, 0.9418], ["O", 0.8754, 0.2103, 0.6291], ["O", 0.7401, 0.7579, 0.697], ["Si", 0.2742, 0.4352, 0.7156], ["O", 0.2943, 0.5973, 0.96], ["Si", 0.8756, 0.9487, 0.9415], ["O", 0.004, 0.6676, 0.9163], ["O", 0.973, 0.0511, 0.8344], ["O", 0.1657, 0.1866, 0.912], ["O", 0.8461, 0.65, 0.9626], ["O", 0.8738, 0.7621, 0.8094], ["Si", 0.5956, 0.8962, 0.6546], ["Hf", 0.4196, 0.271, 0.8146], ["Si", 0.3593, 0.9489, 0.8046], ["O", 0.8469, 0.5275, 0.6856], ["O", 0.4494, 0.4947, 0.6325], ["O", 0.6157, 0.3384, 0.8226], ["O", 0.3655, 0.0726, 0.8265], ["Hf", 0.8786, 0.8682, 0.668], ["O", 0.0278, 0.1414, 0.7458], ["Hf", 0.2709, 0.3361, 0.8788], ["O", 0.7714, 0.0953, 0.8709], ["Si", 0.2129, 0.9561, 0.6513], ["O", 0.1584, 0.3208, 0.6344], ["O", 0.6857, 0.6524, 0.7651], ["Si", 0.1463, 0.4924, 0.8648], ["Si", 0.4516, 0.2263, 0.6604], ["O", 0.8216, 0.112, 0.8026], ["O", 0.4674, 0.7755, 0.6741], ["O", 0.6543, 0.2912, 0.8762], ["O", 0.1712, 0.4529, 0.7374], ["Si", 0.316, 0.4014, 0.6513], ["O", 0.2054, 0.0576, 0.7333], ["O", 0.6299, 0.4985, 0.898], ["Si", 0.3478, 0.4902, 0.9477], ["O", 0.7317, 0.3362, 0.9634], ["O", 0.3778, 0.2422, 0.7743], ["Hf", 0.6484, 0.9702, 0.7799], ["O", 0.0781, 0.32, 0.864], ["O", 0.3574, 0.059, 0.6684], ["Hf", 0.4949, 0.685, 0.8406], ["O", 0.2202, 0.2749, 0.7094], ["O", 0.4988, 0.9395, 0.8072], ["O", 0.8231, 0.2589, 0.917], ["O", 0.2966, 0.1493, 0.9593], ["O", 0.9465, 0.8637, 0.9286], ["O", 0.1999, 0.8206, 0.6339], ["O", 0.8737, 0.7165, 0.6382], ["Si", 0.2622, 0.0805, 0.7655], ["O", 0.0005, 0.4624, 0.9576]]}, "definitions": "The barrier for holes is the channel's valence edge less the insulator's, and that for electrons is the insulator's conduction edge less the channel's. By our own rule, the glass's valence edge passes over one filled level for every 20 anions, which in oxides usually puts it 0.2 to 0.7 eV under the highest, and with nitrogen can put it further. Its conduction edge passes over up to as many empty levels that are spread over fewer than ten atoms.", "notes_on_the_results": {"known_limit": "Against 12 measured cases on GaN and SiC, ten of this method's conduction edges were within about 0.8 eV, as often high as low. MgO's was about 3 eV too low, and that of an oxide of Al and Ti 1.5 eV too high. So a change in the barrier for electrons between insulators was no better than predicting none. "}, "run_times": ["r²SCAN and HSE06 on the channel's crystal (4 atoms): 11 s on 16 vCPUs (Intel Xeon).", "melt, quench and vibrations of the glass with PET-MAD, 6 runs (111 atoms): 2,100 to 2,562 s each on 4 vCPUs (AMD EPYC).", "r²SCAN relaxation of the glass in the DFT code, 6 runs (111 atoms): 136 to 384 s each on 16 vCPUs (AMD EPYC, Intel Xeon).", "levels of the glass in the DFT code, once with HSE06 and twice with dielectric-dependent PBE0, 6 runs (111 atoms): 381 to 595 s each on 16 vCPUs (AMD EPYC, Intel Xeon).", "melt and quench of the insulator on the channel with PET-MAD, 10 runs (297 atoms): 703 to 1,660 s each on 16 vCPUs (AMD EPYC, Intel Xeon).", "r²SCAN relaxation of the stack in the DFT code, 10 runs (387 atoms): 395 to 1,138 s each on 16 vCPUs (AMD EPYC, Intel Xeon)."]}